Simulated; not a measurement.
{"formula": "TaV2Rh", "space_group": "P4_2/mmc", "property": "Bader charges", "method": {"name": "r²SCAN, with Bader's analysis of the density", "program": "our DFT code", "known_error": "In our tests on over 100 crystals, our DFT code's and VASP's mean charges of an element differed by 0.01 e in the median, and by about 0.3 e at most, in perchlorates, where our DFT code's match a calculation with all the electrons."}, "notes": ["A Bader charge is not an oxidation state: in a salt it's usually smaller, and in an alloy it also counts how the atoms share the space.", "Our own script averages the atoms' charges, and gives any maximum of the density on a bond between two like atoms of a non-metal or metalloid to those atoms.", "Electrons between the atoms, as in an electride, count as an atom's unless the density has a maximum there.", "The values leave out spin–orbit coupling."], "values": {"mean_charges_e": {"Ta": 0.59, "V": 0.68, "Rh": -1.95}, "mean_basin_volumes_Å3": {"Ta": 15.0, "V": 11.6, "Rh": 20.8}}, "structure": {"cell": {"a": 4.842, "c": 5.021}, "sites": [["Ta", "2e", 0, 0, 0.25], ["V", "4k", 0.2517, 0.5, 0.5], ["Rh", "2c", 0, 0.5, 0]], "relaxed_in": "r²SCAN", "starting_structure": "a calculated one from the Open Quantum Materials Database"}, "ground_state": {"method": "r²SCAN", "program": "our DFT code", "energy_above_hull_meV_per_atom": 79, "magnetic_order": "none"}, "run_times": {"this_property": ["Our DFT code, r²SCAN single point with Bader charges (8 atoms, 700 k-points): 38 s on 4 vCPUs (Intel Xeon)."]}}